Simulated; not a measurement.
{"formula": "LaPd4Al6", "space_group": "P-6m2", "property": "orbital make-up of the electronic states", "method": {"name": "r²SCAN, with Löwdin's projections of the states", "program": "our DFT code", "known_error": "In our tests on 61 crystals, our DFT code and VASP agreed within 0.05 eV on a centre and 1 point on a share nine times in ten, but another choice of orbitals often changes a share by 10 to 60% of itself, and typically moves a centre by 0.1 eV, or by 0.3 for an early metal's d and 0.7 for a metal's p."}, "notes": ["Our DFT code projects the states on free atoms' orbitals, made orthogonal by Löwdin's method, and our own script averages over energy, so counts and shares are approximate.", "A shell's centre is the mean energy of the middle 80% of its filled states, over all its element's atoms, and its marks are the means around their 10% and 90% points. Its count includes its share of the bonds, so a formally empty shell has one too.", "Energies are from the Fermi level, and states are counted down to −12 eV, or −17 for La 5d and Al 3p. A shell may have gaps between its marks, so its centre is a mean and needn't be a level. Weight in a distant band can pull a mark far out, and the centre too.", "Densities of states are of both spins, and are converged to about 5%, except beside narrow peaks and in dips. Those at the Fermi level are averaged over about 0.1 eV, so beside a steep edge they take in its tail.", "The rest of the states lies in shells that aren't named, such as most elements' outer s, or in no orbital, as between the atoms. Most metals' empty p shells aren't projected on, so their neighbours' counts and shares take in part of that weight.", "The d shell of La is wide enough to take in part of the neighbours' states, so its weight in the filled states and at the Fermi level can be too high.", "The f shell of La is empty in the free atom, so its count is mixed in from other states, and its weight in the filled states and at the Fermi level depends much on the projection."], "values": {"filled_shells": {"La 5d": {"electrons_per_atom": 2.2, "centre_eV": -2.4, "lower_mark_eV": -5.9, "upper_mark_eV": -0.3}, "La 4f": {"electrons_per_atom": 0.2, "centre_eV": -1.96, "lower_mark_eV": -4.7, "upper_mark_eV": -0.2}, "Pd 4d": {"electrons_per_atom": 9.3, "centre_eV": -3.92, "lower_mark_eV": -5.5, "upper_mark_eV": -2.4}, "Al 3p": {"electrons_per_atom": 2.1, "centre_eV": -3.53, "lower_mark_eV": -7.4, "upper_mark_eV": -0.6}}, "states_at_the_fermi_level_per_eV_per_atom": 0.38, "mean_states_per_eV_per_atom_in_ranges_from_the_fermi_level": {"−1.5 to 0 eV": 0.4, "−0.3 to 0 eV": 0.38, "0 to 0.3 eV": 0.35, "0 to 1.5 eV": 0.28}, "shares_at_the_fermi_level_percent": {"Al 3p": 45, "Pd 4d": 18, "La 5d": 18, "La 4f": 2, "the rest": 17}, "states_at_the_fermi_level_per_eV_per_atom_of_its_element": {"La 5d": 0.75, "La 4f": 0.077, "Pd 4d": 0.19, "Al 3p": 0.31}}, "structure": {"cell": {"a": 7.253, "c": 4.124}, "sites": [["La", "1a", 0, 0, 0], ["Pd", "1c", "1/3", "2/3", 0], ["Pd", "3k", 0.797, 0.203, 0.5], ["Al", "3j", 0.5346, 0.4654, 0], ["Al", "3k", 0.2035, 0.7965, 0.5]], "relaxed_in": "r²SCAN", "starting_structure": "a calculated one from the Alexandria database"}, "ground_state": {"method": "r²SCAN", "program": "our DFT code", "energy_above_hull_meV_per_atom": 29, "magnetic_order": "none"}, "notes_on_the_results": {"notes": ["Within 1.5 eV of the Fermi level the density of states, per eV and atom and averaged over about 0.1 eV, is highest (0.49) at −0.65 eV. Within 1.5 eV of the Fermi level it is lowest (0.20) at +1.00 eV."]}, "run_times": {"this_property": ["Our DFT code, r²SCAN single point with density of states (11 atoms, 324 k-points, 1,936-point k-mesh for the density of states): 23 s on 16 vCPUs (AMD EPYC)."]}}